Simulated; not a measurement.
{"formula": "ScZrMnCo3", "space_group": "R3m", "property": "electric field gradients and quadrupole couplings", "method": {"name": "r²SCAN", "program": "dft", "known_error": "In our tests on 74 crystals, none a known magnet or with a U, 83 quadrupole couplings lay typically 10% from the measured ones, but small ones can be far off, and in four salts with nearly degenerate d orbitals Fe's Mössbauer splittings were mostly 1.6 to 3 times too large."}, "notes": ["The gradients are for atoms at rest. Vzz is the tensor's principal value of largest size. A coupling is the size of eQVzz/h, for the isotope's tabulated quadrupole moment Q (Stone, IAEA, INDC(NDS)-0833, 2021).", "The gradients are those of the magnetic state, whose order, uneven filling of the orbitals or slight distortion can give a site a gradient or an asymmetry that the structure's symmetry forbids. Where it makes a site's atoms differ, the largest is given. An NQR line leaves out the hyperfine field of that order, which would split it.", "The remaining notes are on the crystal's structure and ground state.", "r²SCAN puts the magnetic metals Cr, Fe and Co too low in energy beside many of their compounds, so one that has been made can seem unstable, most of all where that element is among its competing phases.", "r²SCAN can give a metal moments that are too large, or that the real one lacks, and can choose the wrong order."], "caution": "Some of these results are doubtful; see the notes after them.", "structure": {"cell": {"a": 4.972, "c": 11.98}, "sites": [["Sc", "3a", 0, 0, 0], ["Zr", "3a", 0, 0, 0.2505], ["Mn", "3a", 0, 0, 0.6246], ["Co", "9b", 0.1674, 0.8326, 0.4584]], "relaxed_in": "r²SCAN", "starting_structure": "a calculated one, made by putting other elements into a structure from the Materials Project or the Crystallography Open Database and relaxing it with the learned potential PET-OMat"}, "values": {"sites": {"Sc": {"Vzz_1e21_V_per_m2": 0.67, "asymmetry": 0.0, "Vzz_axis": "along c (towards a neighbouring Zr)", "isotope": "45Sc", "quadrupole_coupling_size_MHz": 3.56, "highest_NQR_line_MHz": 0.763}, "Zr": {"Vzz_1e21_V_per_m2": 2.33, "asymmetry": 0.0, "isotope": "91Zr", "quadrupole_coupling_size_MHz": 9.91, "highest_NQR_line_MHz": 2.97}, "Mn": {"Vzz_1e21_V_per_m2": -4.0, "asymmetry": 0.0, "isotope": "55Mn", "quadrupole_coupling_size_MHz": 31.9, "highest_NQR_line_MHz": 9.58}, "Co": {"Vzz_1e21_V_per_m2": -6.25, "asymmetry": 0.09, "isotope": "59Co", "quadrupole_coupling_size_MHz": 63.5, "highest_NQR_line_MHz": 13.6}}}, "ground_state": {"method": "r²SCAN", "program": "dft", "energy_above_hull_meV_per_atom": 43, "magnetic_order": "ferrimagnetic"}, "notes_on_the_results": {"notes": ["At Zr, Mn and Co, a coarser mesh of k-points may change the gradient by up to a quarter, or by 0.04 × 10²¹ V/m² where it is small."]}, "run_times": {"this_property": ["r²SCAN single point with electric field gradients, 2 runs (6 atoms, spin-polarised): 51 s (13×13×13 k-mesh) and 2.1 min (17×17×17 k-mesh) on 16 vCPUs (AMD EPYC)."]}}